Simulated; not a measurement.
{"formula": "LaCuOSe", "space_group": "P4/nmm", "property": "point defect", "of": {"defect": "Zr on La's site"}, "method": {"name": "DD-RSH-CAM supercell at one k-point, with the atoms held where r²SCAN left them after a search in PBEsol, and corrected for its size", "program": "VASP 6.6.1, with our DFT code for the band gap and the permittivities, and pydefect 0.10.1 for the correction", "known_error": "Seventeen donors' levels were 0.19 eV from measured ones on average, but the six deeper than 0.1 eV were 0.4 off and the worst 1.7."}, "notes": ["Charges from +1 to −1 were calculated, in a supercell of 64 atoms whose images lie 11.5 Å apart. There, at one mean-value k-point, away from Γ, VASP relaxed eight defect structures with PBEsol, and then, with r²SCAN, the best at each charge that the defect held. A relaxation stops, often at its first step in the second functional, once it is predicted to gain under 4 meV more in the first or 8 meV in the second, and that gain is counted. One that runs out of steps may have up to 50 meV left. The size correction (after Kumagai and Oba) uses a static permittivity of 17 to 21 by axis.", "Where Zr has a partly filled d or f shell, its levels are less sure, since its structures and spins come from semilocal functionals, and a hybrid too can misplace such a shell. Much of the conduction-band bottom lies on La, whose 4f levels r²SCAN misplaces, so the defect's levels are less sure than usual.", "Only the nearest neighbours are listed, so longer bonds may be left out.", "The remaining notes are on the crystal's structure and ground state.", "r²SCAN puts Cu's and Ag's filled d levels too high, so such a compound's gap is typically 0.6 to 1.1 eV too narrow, and can close."], "caution": "Some of these results are doubtful; see the notes after them.", "values": {"host_band_gap_eV": 3.29, "stable_charges": [1, 0], "transition_levels": [{"charges": "+1/0", "above_valence_band_eV": 2.21, "below_conduction_band_eV": 1.08}]}, "structure": {"origin_choice": 2, "cell": {"a": 4.057, "c": 8.815}, "sites": [["La", "2c", 0.25, 0.25, 0.3596], ["Cu", "2a", 0.75, 0.25, 0], ["O", "2b", 0.75, 0.25, 0.5], ["Se", "2c", 0.25, 0.25, 0.8331]], "relaxed_in": "r²SCAN", "starting_structure": "a measured one from the Crystallography Open Database"}, "ground_state": {"method": "r²SCAN", "program": "our DFT code", "energy_above_hull_meV_per_atom": 0, "magnetic_order": "none"}, "notes_on_the_results": {"notes": ["VASP then ran DD-RSH-CAM on three of the defect's structures and on the perfect cell, with the atoms held. Those are the states that were stable in r²SCAN or might become so, with any other spin that lay lowest in PBEsol but that neither of the two could hold, and the hybrid hasn't tested any other charge. The valence-band top is the perfect cell's highest level, moved by r²SCAN's step from its k-point to the true top, and the gap of 3.3 eV is DD-RSH-CAM's by our DFT code. DD-RSH-CAM's share of exact exchange falls from 100% at short range to 14% at long range, which is the inverse of the crystal's electronic permittivity, and is half way between at 0.4 Å. In our tests DD-RSH-CAM gives Cu₂O its measured gap, but makes those of CuCl, CuBr and CuI 0.5 to 0.8 eV too wide.", "As the Fermi level rises through the gap, the defect's charge goes from +1 to 0. (+1/0) lies 2.21 eV above the valence-band top and 1.08 eV below the conduction-band bottom. No negative state was found to be stable in the gap (though the crossing (0/−1) lies only 0.05 eV inside the conduction band).", "Counting from the valence-band top, the study from r²SCAN's energies, in HSE06's gap of 2.7 eV, has (+1/0) at 1.83 eV; (0/−1) at 2.71 eV. That puts (+1/0) 0.89 eV and (0/−1) 0.00 eV below HSE06's conduction-band bottom. Not all of that study's levels are settled.", "At a charge of +1, it has 4 O at 2.05 Å and 4 Se at 3.47 Å, where La had 4 O at 2.38 Å and 4 Se at 3.33 Å, and lies 0.4 Å off the site. At a charge of 0, with one unpaired electron and 83% of the atoms' spin on one Zr, it has 4 O at 2.09 Å, where La had 4 O at 2.38 Å and 4 Se at 3.33 Å (of which 4 Se are now 3.59 Å away), and lies 0.5 Å off the site."]}, "run_times": {"this_property": ["Our DFT code, r²SCAN DFPT permittivity and Born charges with their ground state (8 atoms, 100 k-points, further k-points of its own for the field's response): 57 s on 4 vCPUs (AMD EPYC).", "Our DFT code, RPA@r²SCAN dielectric matrix at one q-point with its ground state (8 atoms, 4 k-points, 1,302 empty bands, 150 eV screening cutoff): 12 s on 16 vCPUs (AMD EPYC).", "Our DFT code, DD-RSH-CAM single point (8 atoms, 64 k-points): 15 s on 16 vCPUs (AMD EPYC).", "Our DFT code, DD-RSH-CAM's screened stand-in single point with band energies (8 atoms, 64 k-points, bands at 2 k-points): 26 s on 16 vCPUs (AMD EPYC).", "Our DFT code, r²SCAN single point (8 atoms, 64 k-points): 8 s on 4 vCPUs (AMD EPYC).", "Our DFT code, HSE06 single point with band energies (8 atoms, 64 k-points, bands at 2 k-points): 39 s on 16 vCPUs (AMD EPYC).", "Our DFT code, r²SCAN single point with band energies (8 atoms, 128 k-points, bands at 4 k-points): 8 s on 4 vCPUs (AMD EPYC).", "Our DFT code, r²SCAN DFPT Γ-point phonons, permittivity and Born charges with their ground state (8 atoms, 100 k-points, further k-points of its own for the field's response): 32 s on 16 vCPUs (AMD EPYC).", "pydefect, finite-size charge corrections, 10 runs: 2 s each on 4 vCPUs, summing to 20 s.", "Its runs, timed or not, include those on the perfect crystal, and the semilocal search for the defect's structures."]}}